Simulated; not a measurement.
{"formula": "Pt3Zn", "space_group": "Pm-3m", "property": "surface energy and work function", "of": {"face": "(1 1 0)", "terminations": ["PtZn, with 2 Pt at 1.38 Å beneath it as cut", "2 Pt, with PtZn at 1.38 Å beneath it as cut"]}, "method": {"name": "r²SCAN on a slab", "program": "dft", "known_error": "In our r²SCAN tests, work functions were 0.2 eV too low on average and up to 0.7 (37 faces of 16 crystals), and five elements' mean surface energies within 21% of measurement; compounds' are untested."}, "notes": ["The surface stress is rough: in our test on one face of a metal, it went from 0.8 to 1.9 N/m with the mesh and the thickness.", "The cut breaks 28.0 Pt–Pt (2.75 Å) and 28.0 Pt–Zn (2.75 Å) bonds per nm², for the two new faces together.", "The slab's two sides differ, so its energy and stress are their means, and any pair of numbers is in the order of the terminations.", "The slab is bare and stoichiometric. A learned potential (PET-OMat) chose its cut and starting positions, from which r²SCAN relaxed it, with its middle held. A reconstruction may have been missed, and no other thickness was tried.", "The values leave out spin–orbit coupling."], "values": {"mean_surface_energy_J_per_m2": 1.88, "work_function_eV": [5.0, 4.93], "mean_tensile_surface_stress_averaged_over_directions_N_per_m": 1.4, "outer_atoms_move_out_from_slab_middle_A": [{"Pt": -0.16, "Zn": -0.12}, {"Pt": -0.14}]}, "structure": {"cell": {"a": 3.895}, "sites": [["Pt", "3c", 0, 0.5, 0.5], ["Zn", "1a", 0, 0, 0]], "relaxed_in": "r²SCAN", "starting_structure": "a measured one from the Crystallography Open Database", "slab": {"atoms": 24, "thickness_A": 16.5, "surface_cell": {"a": 3.89, "b": 5.51, "gamma": 90.0}}}, "ground_state": {"method": "r²SCAN", "program": "dft", "energy_above_hull_meV_per_atom": 0, "magnetic_order": "none"}, "notes_on_the_results": {"notes": ["Another cut of this face gives 1.77 J/m².", "Another cut of this face gives 1.87 J/m²."]}, "run_times": {"this_property": ["The learned potential PET-OMat, first guess at the structure, which DFT may not use (4 atoms): 7 s on 4 vCPUs (Intel Xeon).", "The learned potential PET-OMat, screening and relaxations of candidate slabs, 3 runs (at most 112 atoms): from 26 s (1 face) to 56 s (8 faces) on 16 vCPUs, summing to 1.8 min.", "r²SCAN relaxation in a fixed cell (28 atoms, 49 k-points, cell with vacuum, 4 steps): 47 s on 4 vCPUs (Intel Xeon 6975P-C).", "r²SCAN relaxation in a fixed cell, 4 runs (cell with vacuum): from 13 s (16 atoms, 100 k-points, 5 steps) to 63 s (48 atoms, 35 k-points, 5 steps) on 16 vCPUs (AMD EPYC), summing to 2.7 min.", "r²SCAN single point, 6 runs: from 13 s (4 atoms, 3,332 k-points) to 54 s (28 atoms, 100 k-points, cell with vacuum) on 4 vCPUs (AMD EPYC), summing to 3.7 min.", "r²SCAN single point, 3 runs (cell with vacuum): from 40 s (24 atoms, 140 k-points) to 82 s (48 atoms, 70 k-points) on 16 vCPUs (AMD EPYC), summing to 3.2 min.", "Together these used 2.4 vCPU-hours.", "These runs were for 5 cuts of its faces together."]}}